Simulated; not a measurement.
{"formula": "LiScSi2O6", "space_group": "P2_1/c", "property": "relaxed structure and formation energy", "method": {"name": "r²SCAN", "program": "dft", "known_error": "On oxides and halides in our tests, it missed measured formation enthalpies by 0.07 eV per atom and volumes by 1% on average. Its competing phases and elements may have used any of our builds. Put on one zero, their energies agreed within 0.13 meV per atom in nine of ten, but about one magnetic run in fifty ended in another state."}, "notes": ["The hull is built from a list of measured and predicted phases of these elements, in the same method. Most of those were relaxed by a learned potential and then loosely by DFT, which in a few left the potential's cell as it was.", "In our tests the cohesive energies of 22 transition metals missed by 0.4 eV per atom on average, and a compound carries its elements' errors in proportion.", "A label such as Si1 counts that element's sites, in the structure's order.", "The formation energy is relative to bcc Li, hcp Sc (ferromagnetic in r²SCAN, unlike the real metal; the moments lower that metal by about 40 meV per Sc atom), diamond Si and O₂ molecules.", "The gap in r²SCAN is typically 20 to 30% too narrow, by our tests."], "structure": {"cell": {"a": 9.377, "b": 8.979, "c": 5.347, "beta": 101.96}, "sites": [["Li", "4e", 0.2482, 0.0027, 0.0085], ["Sc", "4e", 0.2505, 0.1434, 0.5099], ["Si", "4e", 0.05, 0.6635, 0.7626], ["Si", "4e", 0.4501, 0.6638, 0.2189], ["O", "4e", 0.1071, 0.744, 0.5276], ["O", "4e", 0.1199, 0.5, 0.7844], ["O", "4e", 0.1283, 0.1673, 0.796], ["O", "4e", 0.3712, 0.1649, 0.2211], ["O", "4e", 0.3749, 0.505, 0.2382], ["O", "4e", 0.398, 0.7264, 0.9267]], "relaxed_in": "r²SCAN", "before_relaxation": {"source": "a calculated one from the Materials Project", "space_group": "P2_1/c", "cell": {"a": 9.5, "b": 9.062, "c": 5.399, "beta": 101.54}, "sites": [["Li", "4e", 0.2472, 0.0001, 0.0081], ["Sc", "4e", 0.2505, 0.142, 0.5104], ["Si", "4e", 0.0489, 0.6641, 0.761], ["Si", "4e", 0.452, 0.6636, 0.221], ["O", "4e", 0.1056, 0.7378, 0.5193], ["O", "4e", 0.1209, 0.5017, 0.7907], ["O", "4e", 0.1285, 0.167, 0.7959], ["O", "4e", 0.3701, 0.1642, 0.221], ["O", "4e", 0.3751, 0.5052, 0.2348], ["O", "4e", 0.3996, 0.73, 0.9327]]}}, "values": {"formation_energy_eV_per_atom": -3.172, "energy_above_hull_meV_per_atom": 0, "cohesive_energy_eV_per_atom": 6.37, "band_gap_eV": 5.62, "gap_is_direct": false, "least_direct_gap_eV": 5.76, "density_g_per_cm3": 3.08, "volume_Å3_per_atom": 11.01, "magnetic_order": "none", "dimensions_of_bonding": 3, "is_polar": false, "nearest_neighbours_Å": {"Si–O": 1.6, "Sc–O": 2.0, "Li–O": 2.05}, "neighbours": {"Li": "5 O (3 at 2.05, 1 at 2.09 and 1 at 2.59 Å) [1 more O at 2.93 Å]", "Sc": "6 O at 2.00 to 2.23 Å [ScO₆ octahedron, uneven bonds, angles 80 to 100°]", "Si1 and Si2": "4 O at 1.60 to 1.64 Å [SiO₄ tetrahedron, angles 105 to 116°]", "O1": "2 Si at 1.63 Å (142° apart) and 1 Li at 2.59 Å", "O2 and O5": "1 Si at 1.60 Å, 1 Sc at 2.00 to 2.01 Å and 1 Li at 2.05 to 2.09 Å", "O3 and O4": "1 Si at 1.64 Å, 1 Li at 2.05 Å and 2 Sc at 2.10 to 2.23 Å", "O6": "2 Si at 1.63 and 1.64 Å (142° apart)"}, "shortest_distances_of_other_pairs_Å": {"Li–Si": 2.93, "Li–Sc": 2.95, "Si–Si": 3.09, "Sc–Sc": 3.29, "Sc–Si": 3.29}, "lowest_mixture_of_other_formulas": [{"formula": "Sc2Si2O7", "space_group": "C2/m", "share_of_atoms": 0.55, "formation_energy_eV_per_atom": -3.441, "structure_is_from": "the Materials Project"}, {"formula": "Li2Si2O5", "space_group": "Ccc2", "share_of_atoms": 0.45, "formation_energy_eV_per_atom": -2.833, "structure_is_from": "the Materials Project"}], "energy_above_that_mixture_meV_per_atom": -5}, "measured": ["Measured at an unlisted temperature, in space group C2/c: a = 9.805 Å, b = 8.949 Å, c = 5.358 Å and β = 110.39° (Redhammer and Roth, Zeitschrift für Kristallographie, 2004; COD 9008451). The relaxed volume is 0.1% smaller. The relaxed crystal is less symmetric than the measured one: its cell's shape differs by strains of up to 0.3%, and its atoms are displaced by up to 0.22 Å. The measured crystal has half as many atoms in its primitive cell.", "Measured on LiScSi2O6 (C2/c): volume 11.01 Å³/atom (diffraction).", "Measured on LiScSi2O6 (C2/c): volume 11.02 Å³/atom (diffraction)."], "notes_on_the_results": {"notes": ["DFT reaches this structure both by itself and after a learned potential has taken the relaxation's first steps. No distortion of lower symmetry was looked for, except any that an order of spins or orbitals brings, so the crystal may be unstable against one.", "Through its 5 O, Li shares edges with 3 Sc and 1 Si, and corners with 4 Si. Through its 6 O, Sc shares edges with 3 Li and 2 Sc, and corners with 6 Si. Through its 4 O, Si1 shares an edge with 1 Li, and corners with 2 Li, 3 Sc and 2 Si (Si–O–Si 142°). Through its 4 O, Si2 shares corners with 2 Li, 3 Sc and 2 Si (Si–O–Si 142°).", "Another structure of this formula, a measured one (COD 9008451) in space group C2/c, is level with the crystal, and has nearly the same volume.", "The relaxed crystal is itself among the listed phases, one from the Materials Project, and the Materials Project or the COD lists a sample in its space group.", "No moments survive from a start with parallel spins.", "The band gap is indirect, from the zone-boundary point k = (0.5, 0, 0) to the zone-boundary point k = (0.5, 0, −0.5). The least direct gap lies at a point near k = (0.34, 0.08, −0.51). Here k is in the reciprocal axes of the conventional cell."]}, "run_times": {"relaxation_and_ground_state": ["The learned potential PET-MAD, first guess at the structure, which DFT may not use (40 atoms): 29 s on 4 vCPUs (AMD EPYC).", "r²SCAN single point, 3 runs (40 atoms): from 12 s to 16 s (both of those: 24 k-points, spin-polarised) on 16 vCPUs (AMD EPYC), summing to 43 s.", "r²SCAN relaxation, 2 runs (40 atoms): 13 s (16 k-points, 5 steps) and 24 s (24 k-points, 9 steps) on 16 vCPUs (AMD EPYC).", "r²SCAN single point with band energies, 3 runs (40 atoms, 24 k-points): from 14 s (bands at 26 k-points) to 25 s (bands at 66 k-points) on 16 vCPUs (AMD EPYC), summing to 53 s.", "Together these used 37 vCPU-minutes."]}}